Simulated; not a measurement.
{"formula": "Ti2WC3", "space_group": "C2/m", "property": "optical response and colour of a metal", "method": {"name": "r²SCAN", "program": "dft", "known_error": "In our tests on 21 metals, its reflectance near 633 nm missed the measured one by 4 percentage points in the median, but by 19 to 28 in copper, TiN and AuAl₂, and in an earlier test by 38 in VN."}, "notes": ["The spectrum is that of independent particles, without local fields or spin–orbit coupling. The free electrons' damping isn't calculated, but taken as 0.1 eV. The transitions between bands are smeared by 0.1 eV, and their lifetimes, which would smooth peaks and dips, are left out.", "A reflectance is a flat surface's at normal incidence, and the colour is that of its mirror reflection in daylight. They and ε are means over polarisations. The film is free-standing and has that mean ε, and the sunlight is AM1.5G. The sphere is far smaller than the wavelength, and a value for a range is a mean over photon energy. The dip is the lowest clear local minimum from 390 to 750 nm, and its place is only rough.", "The lowest plasmon is taken as the first energy at which ε₁ rises through zero with an ε₂ under 2, or under 5 if that zero is sharp. The strongest peak of energy loss can lie far higher. Over 8 eV ε₁ often grazes zero, so the plasmon can be many eV wide, and another zero could have counted. Its energy hasn't been tested against measurement."], "values": {"unscreened_plasma_energy_of_free_electrons_eV": 4.79, "least_unscreened_plasma_energy_over_polarisations_eV": 4.46, "polarisation_of_plasmon_and_onset": "in the direction in which the crystal conducts best", "lowest_plasmon_eV": 23.85, "interband_onset_eV": null, "reflectance_percent": {"450 nm": 39, "550 nm": 37, "633 nm": 38, "650 nm": 39}, "permittivity_at_633_nm": {"ε1": 3.2, "ε2": 10}, "dip_in_reflectance": {"wavelength_nm": 520, "reflectance_percent": 37}, "interband_ε2": {"0.5 eV": 83, "0.75 eV": 51, "1 eV": 22, "1.25 eV": 13, "1.5 eV": 11, "2 eV": 10, "3 eV": 15, "5 eV": 11}, "colour_CIELAB": {"L*": 68, "a*": 2, "b*": -3, "C*": 3}, "sunlight_absorbed_by_an_opaque_piece_percent": 45, "daylight_through_a_10_nm_film_percent": 39, "width_of_hyperbolic_range_eV": 0.0, "absorption_of_a_small_sphere_in_water_um2_per_um3": {"400 to 700 nm": 12, "700 to 1350 nm": 8.9}, "mean_interband_ε2_from_800_to_2500_nm": 33}, "structure": {"cell": {"a": 5.295, "b": 9.168, "c": 5.313, "beta": 109.39}, "sites": [["Ti", "2a", 0, 0, 0], ["Ti", "2d", 0, 0.5, 0.5], ["Ti", "4g", 0, 0.3354, 0], ["W", "4h", 0, 0.1665, 0.5], ["C", "4i", 0.2506, 0, 0.7474], ["C", "8j", 0.2492, 0.3339, 0.7501]], "relaxed_in": "r²SCAN", "starting_structure": "a calculated one, made by putting other elements into a structure from the Materials Project or the Crystallography Open Database and relaxing it with the learned potential PET-OMat"}, "ground_state": {"method": "r²SCAN", "program": "dft", "energy_above_hull_meV_per_atom": 41, "magnetic_order": "none"}, "notes_on_the_results": {"notes": ["The free electrons' plasma energy is 4.79 eV (5.2 at 53° from c, 4.7 along b and 4.5 at 34° from a). The plasmon is given for light polarised in the direction in which the crystal conducts best. That polarisation's ε₁ first rises through zero at 1.67 eV, but with an ε₂ of 10 that is too damped to count as a plasmon. The lowest zero that is sharp, or has little loss, is the plasmon at 23.85 eV.", "Up to 8 eV, the mean ε₂ of the transitions between bands has a local peak of 24 at 3.3 eV. For light polarised in the direction in which the crystal conducts best, the ε₂ of the transitions between bands is already over 1 at 0.3 eV, the lowest energy that is looked at, so no onset is given. A clear window, in which it stays under 1 just above the plasmon, is looked for only where the plasmon lies under 5 eV.", "At 633 nm, depending on the polarisation, the reflectance runs from 36 to 40%, a contrast of 4 points.", "Between 0.5 and 5 eV, a small sphere of it in water absorbs with its most prominent peak at 1.66 eV, where its cross-section for each volume is 16 μm² per μm³ and ε is −0.20 + 9.9i for the polarisation that absorbs most. By 5 eV that cross-section has risen further, to 41. The sphere's plasmon needs ε₁ near −3.5 and a small ε₂.", "From 3.45 eV to 3.95 eV, ε₁ is negative for one polarisation and positive for another, and that is the widest of several such stretches. But to count as hyperbolic it has to be larger in size than ε₂ in both, and no such range is 0.05 eV wide. Within that stretch it comes nearest at 3.52 eV, where ε is −0.69 + 18i along b and 0.72 + 19i at 11° from c.", "The remaining notes are on the crystal's structure and ground state.", "The crystal lies 41 meV per atom above another structure of this formula, one from our own calculations in space group P6_3/mmc."]}, "run_times": {"this_property": ["r²SCAN single point with independent-particle optics (12 atoms, 8×8×8 k-mesh, 123 bands, k·p interpolation between the k-points): 53 s on 16 vCPUs (AMD EPYC)."]}}